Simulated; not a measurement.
{"formula": "W3MoS8", "space_group": "P-6m2", "property": "core-level shift in X-ray photoemission", "of": {"line": "Mo 3d", "reference": "molybdenum, in space group 229"}, "method": {"name": "r²SCAN without spin–orbit coupling, with a core electron taken out of one atom in a supercell of 108 atoms, and the valence electrons relaxed (ΔSCF). Our own script subtracts the reference crystal's result", "program": "VASP 6.6.1, with our DFT code and pydefect 0.10.1 for a charged supercell's images", "known_error": "In our tests on 31 lines of mostly covalent crystals with a gap and no oxygen or halogen, it missed the measured shifts by 0.3 eV on average, usually too high, and by about 0.9 in diamond, AlN and ZnS, while in ionic oxides most shifts were about 1 eV too high."}, "notes": ["The hole leaves the supercell charged. The screening part includes a correction of −0.07 eV for its periodic images, with the electrons' permittivity of 5.5 to 13.6 that our DFT code gives in r²SCAN.", "Counted from the valence band's top, as the known error's measurements of such crystals are too, a shift tells as much of that top as of the atom's charge. Counted from the Fermi level, as most spectra are, the line would lie higher by up to that top's real distance from the conduction band. The top is r²SCAN's, whose error differs between kinds of state, so a small shift between two crystals with unlike tops may be the functional's.", "A positive shift is a higher binding energy than the reference's. The initial-state part is from the level's depth in the ground state, and the screening part is positive where the hole is screened less well than in the reference. Satellites, vibrations and surfaces are left out.", "The level's depth is from the crystal's own cell, and the screening part from two runs of the supercell with the same settings, with the hole and without. There the hole's atom is a species of its own, and the others may have softer PAW files.", "The reference was calculated at its measured structure."], "caution": "The crystal's structure or ground state is in some doubt; see the notes after the results.", "structure": {"cell": {"a": 3.171, "c": 24.954}, "sites": [["W", "1a", 0, 0, 0], ["W", "2h", "1/3", "2/3", 0.2503], ["Mo", "1b", 0, 0, 0.5], ["S", "2g", 0, 0, 0.1877], ["S", "2g", 0, 0, 0.3129], ["S", "2h", "1/3", "2/3", 0.0626], ["S", "2h", "1/3", "2/3", 0.4376]], "relaxed_in": "r²SCAN+rVV10", "starting_structure": "an ordered model of a disordered alloy, made by putting other elements into a structure from the Materials Project or the Crystallography Open Database and relaxing it with the learned potential PET-OMat"}, "values": {"binding_energy_from_the_valence_band_top_eV": 228.79, "binding_energy_shift_eV": 0.89, "initial_state_part_eV": 0.65, "screening_part_eV": 0.24, "counted_from": "the valence band's top", "reference_counted_from": "the Fermi level"}, "ground_state": {"method": "r²SCAN+rVV10", "program": "our DFT code", "energy_above_hull_meV_per_atom": 0, "magnetic_order": "none"}, "notes_on_the_results": {"notes": ["The remaining notes are on the crystal's structure and ground state.", "At its size, the gap in r²SCAN+rVV10 is typically 20 to 40% too narrow, by our tests, and can be under half the real one."]}, "run_times": {"this_property": ["Our DFT code, r²SCAN DFPT permittivity and Born charges with their ground state (12 atoms, 242 k-points, 242-point k-mesh for the density and further k-points of its own for the field's response): 30 s on 16 vCPUs (AMD EPYC).", "pydefect, image-charge correction: 2 s on 4 vCPUs (AMD EPYC).", "Its runs, timed or not, include those on its reference."]}}